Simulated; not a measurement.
{"formula": "MgCd2ZnTe4", "space_group": "I-4", "property": "point defect", "of": {"defect": "Mn on Mg's site"}, "method": {"name": "r²SCAN+rVV10 supercell at one k-point, searched from several starting structures in PBEsol, corrected for its size, and set against HSE06's band edges", "program": "VASP 6.6.1, with our DFT code for the band edges and the permittivity, and pydefect 0.10.1 for the correction", "known_error": "Twenty-nine levels of Ti to Cu, nearly all in tetrahedral semiconductors, were 0.2 eV from measured ones on average, but both in gaps of over 3.5 eV were 0.8 too high; formation energies were 0.5 eV off for Schottky and Frenkel pairs, nearly all in halides, and a like calculation of neutral oxygen vacancies was 0.8 eV off."}, "notes": ["Charges from +3 to −3 were calculated, in a supercell of 48 atoms whose images lie 11.9 Å apart. There, at one mean-value k-point, away from Γ, VASP relaxed 37 defect structures with PBEsol, and then, with r²SCAN+rVV10, the best at each charge that the defect held. A relaxation stops, often at its first step in the second functional, once it is predicted to gain under 4 meV more in the first or 8 meV in the second, and that gain is counted. One that runs out of steps may have up to 50 meV left. The size correction (after Kumagai and Oba) uses a static permittivity of 9.5 to 9.6 by axis.", "Where Mn has a partly filled d or f shell, its levels are less sure, since r²SCAN misplaces such a shell.", "The remaining notes are on the crystal's structure and ground state.", "The gap in r²SCAN+rVV10 is typically 20 to 30% too narrow, by our tests.", "With spin–orbit coupling a gap in r²SCAN+rVV10 is usually too narrow, so it needn't be nearer the real one than the gap without."], "caution": "Some of these results are doubtful; see the notes after them.", "values": {"host_band_gap_eV": 2.14, "stable_charges": [0], "transition_levels": [], "formation_energy_with_fermi_level_at_valence_band_top_eV": {"+2": 0.59, "+1": 0.13, "0": 0.05, "-1": 2.85}, "formation_energy_with_fermi_level_in_mid_gap_eV": 0.05, "growth_for_these_energies": {"favours_the_defect": "most", "chemical_potentials_from_elements_at_0_K_eV": {"Mn": -1.05, "Mg": -1.97}, "in_equilibrium_with": ["the phases into which the crystal would decompose, in its place", "solid CdTe from the Materials Project", "solid ZnTe from the Materials Project", "solid MnTe from our own calculations"]}, "unpaired_electrons": {"0": 5}}, "structure": {"cell": {"a": 6.387, "c": 12.766}, "sites": [["Mg", "2a", 0, 0, 0], ["Cd", "2b", 0, 0, 0.5], ["Cd", "2c", 0, 0.5, 0.25], ["Zn", "2d", 0, 0.5, 0.75], ["Te", "8g", 0.2345, 0.2593, 0.8711]], "relaxed_in": "r²SCAN+rVV10", "starting_structure": "a calculated one from the Open Quantum Materials Database"}, "ground_state": {"method": "r²SCAN+rVV10", "program": "our DFT code", "energy_above_hull_meV_per_atom": 8, "magnetic_order": "none"}, "notes_on_the_results": {"notes": ["Aligned by the mean electrostatic potential, HSE06's valence-band top lies 0.25 eV below r²SCAN+rVV10's, and its conduction-band bottom 0.16 eV above r²SCAN+rVV10's, whose gap is 1.74 eV with the supercell's settings. These values leave out spin–orbit coupling, which narrows the ground state's gap by 0.26 eV. Unless it is said below, a deep level stays put while those edges move, so its depth changes by that edge's shift.", "The defect is neutral at every Fermi level, with no level in the gap. No positive state was found to be stable in the gap (though the crossing (+1/0) lies only 0.08 eV inside the valence band).", "At a charge of 0, with five unpaired electrons and 97% of the atoms' spin on one Mn, it has 4 Te at 2.74 Å, where Mg had 4 Te at 2.77 Å.", "These energies put the crystal 8 meV per atom above its competing phases of other formulas, which is within the functional's error, so it is taken as level with them, which narrows the chemical potentials' range or fixes them.", "These numbers aren't settled, and are only for information. With the Fermi level at the valence-band top, the formation energy came out at 6.00 eV at a charge of −2.", "With the Fermi level at the valence-band top, the formation energy is 1.41 eV at a charge of +3 and 11.47 eV at −3. By these runs those charges are never stable, and in a larger cell the defect may not keep them.", "Elemental Mn is taken as antiferromagnetic, body-centred cubic δ-Mn. That came out below α-Mn, the real form at room temperature, in the collinear magnetic orders that we calculated.", "At a charge of +2 and +1, where it isn't stable, the last carriers may be the band's own, which only so small a cell holds near the defect. Only the nearest neighbours are listed, so longer bonds may be left out."]}, "run_times": {"this_property": ["Our DFT code, r²SCAN single point, 2 runs (8 atoms): 14 s (128 k-points) and 20 s (32 k-points) on 4 vCPUs.", "Our DFT code, r²SCAN single point with band energies (8 atoms, 32 k-points, bands at 49 k-points): 5 s on 16 vCPUs (AMD EPYC).", "Our DFT code, r²SCAN single point with band energies, 2 runs (8 atoms): 6 s (75 k-points, bands at 4 k-points) and 12 s (32 k-points, bands at 13 k-points) on 4 vCPUs.", "Our DFT code, HSE06 single point with band energies (8 atoms, 32 k-points, bands at 1 k-point): 43 s on 16 vCPUs (Intel Xeon).", "Our DFT code, r²SCAN DFPT Γ-point phonons, permittivity and Born charges with their ground state (8 atoms, 75 k-points, 7×7×7 k-mesh for the density and further k-points of its own for the field's response): 3.4 min on 4 vCPUs (Intel Xeon 6975P-C).", "pydefect, finite-size charge corrections, 39 runs: 1 to 4 s each on 4 vCPUs, summing to 86 s.", "Its runs, timed or not, include those on the perfect crystal, and any on an element, but not those behind its hull of competing phases."]}}